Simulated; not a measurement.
{"formula": "Bi2CuUS6", "space_group": "R3", "property": "refractive index and optical absorption", "method": {"name": "r²SCAN+rVV10 by independent particles, moved to HSE06's gap, without excitons, local fields, phonons or spin–orbit coupling", "program": "dft", "known_error": "We have no test on magnets, and in our tests on 54 other crystals with direct gaps over 1.2 eV, it missed the refractive index measured below the gap by 3% on average."}, "notes": ["In a magnet one shift for all transitions is crude, and those within an ion's own shell, which colour many such crystals, are missing. With Bi and uranium, spin–orbit coupling could lower the edge by anything from almost nothing to about 1.2 eV, and no value from this spectrum is corrected for that. If p, d or f levels of Bi and uranium form a band edge, spin–orbit coupling mixes them, which can brighten a weak or forbidden transition, though not one that parity forbids. r²SCAN+rVV10 misplaces the f levels of uranium, so the transitions from or to them are unreliable.", "Spin–orbit coupling, which is left out, splits a partly filled f shell, and may change the gap and this spectrum markedly.", "The onsets share the error of HSE06's gap. We have no test on such magnets, and in our tests on four magnetic dioxides of actinides HSE06 missed the measured gap by 0.3 eV on average.", "Coordinates of k are in the reciprocal axes of the conventional cell.", "The remaining notes are on the crystal's structure and ground state.", "A partly filled 5f shell has several states in r²SCAN, and a calculation can end in one that is up to 0.1 eV per atom above the lowest, with another gap and another ranking of the magnetic orders.", "The ground state's moments on uranium are the spins alone, without the orbital moments that spin–orbit coupling brings. The real moments on uranium, and their order, may be quite different, or they may vanish.", "r²SCAN puts the filled 5f levels of uranium too high and the empty ones too low, so the real gap may be much wider than r²SCAN's.", "The ground state's two gaps alone don't show whether spin–orbit coupling has inverted the bands.", "With spin–orbit coupling a gap in r²SCAN+rVV10 is usually too narrow, unless the bands are inverted, so it needn't be nearer the real one than the gap without.", "r²SCAN+rVV10 can choose the wrong magnetic order, or give one to a crystal that really has none."], "caution": "The crystal's structure or ground state is in some doubt; see the notes after the results.", "values": {"refractive_index_at_long_wavelengths": 3.05, "electronic_permittivity": 9.31, "refractive_index_at_589_nm": 3.73, "refractive_index_at_589_nm_by_polarisation": {"across c": 3.85, "along c": 3.48}, "birefringence_at_long_wavelengths": 0.199, "birefringence_at_589_nm": 0.366, "abbe_number": null, "onset_of_direct_absorption_at_1_per_μm_eV": 2.17, "onset_above_band_gap_eV": 0.24, "onset_of_direct_absorption_at_10_per_μm_eV": 2.24, "direct_absorption_at_589_nm_per_μm": 0, "efficiency_of_an_ideal_solar_cell_0.5_μm_thick_by_direct_absorption_percent": 16.9}, "structure": {"cell": {"a": 6.829, "c": 18.456}, "sites": [["Bi", "3a", 0, 0, 0], ["Bi", "3a", 0, 0, 0.4854], ["Cu", "3a", 0, 0, 0.2335], ["U", "3a", 0, 0, 0.8045], ["S", "9b", 0.0122, 0.3774, 0.5601], ["S", "9b", 0.039, 0.707, 0.3932]], "relaxed_in": "r²SCAN+rVV10", "starting_structure": "a calculated one from the Alexandria database"}, "ground_state": {"method": "r²SCAN+rVV10", "program": "dft", "energy_above_hull_meV_per_atom": 83, "magnetic_order": "ferromagnetic", "kind_of_order_is_decided_in_this_method": false}, "notes_on_the_results": {"notes": ["Every transition is moved up by 0.82 eV, which makes the least direct gap 2.12 eV, as in HSE06. The band gap in HSE06 is 1.93 eV, and without a phonon or the flip of a spin nothing is absorbed between the two.", "The transition across r²SCAN+rVV10's least direct gap, at the zone-boundary point k = (0.5, 0, 0.5), is weak: its Kane energy 2|p|²/m is 0.01 eV, as a mean over polarisations. The first transition at that point whose mean Kane energy is 1 eV or more lies 1.91 eV higher.", "Up to 9 eV, the mean ε₂, smoothed by 0.1 eV, has a peak of 13 at 4.4 eV.", "The mean index rises by 0.7611 from 656 to 486 nm, for an Abbe number of 3.6, which doesn't count, since the crystal absorbs at or near those wavelengths.", "Sunlight (AM1.5G) offers 16.3 mA/cm² above the band gap of 1.93 eV, of which a film 500 nm thick on a mirror, with no reflection at its front, absorbs 11.3 by direct transitions. With only the radiative loss of a perfect absorber with that gap, a film's efficiency would be 16.9%.", "The remaining notes are on the crystal's structure and ground state.", "The magnetic order is undecided, since the lowest states are too close to rank with confidence.", "The gap depends on the order: in r²SCAN+rVV10 and on the same k-points, another state, with opposed spins and no net moment, has a gap that is 0.09 eV wider."]}, "run_times": {"this_property": ["HSE06 single point with band energies, 2 runs (10 atoms, 3×3×3 k-mesh, bands at 4 k-points, spin-polarised): 2.7 to 3.3 min each on 16 vCPUs (Intel Xeon).", "PBEsol+U single point, 2 runs (10 atoms, 16 k-points, spin-polarised): 20 to 95 s each on 4 vCPUs (Intel Xeon).", "PBEsol+U search for the lowest filling of the orbitals (10 atoms, 16 k-points, spin-polarised, light settings): 1.7 min on 4 vCPUs (Intel Xeon).", "r²SCAN+rVV10 single point with independent-particle optics, 2 runs (10 atoms, 196 k-points, spin-polarised): 83 s (1 k-point for the optics, 28 empty bands) and 4.7 min (58 empty bands, k·p interpolation between the k-points) on 16 vCPUs (Intel Xeon).", "Together these used 3.5 vCPU-hours."]}}